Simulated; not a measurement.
{"formula": "Ti4Fe2Ga5", "space_group": "P2/m", "property": "plasma frequency and Fermi velocity", "method": {"name": "r²SCAN", "program": "The DFT code and BoltzTraP2 26.3.1", "known_error": "In our tests on 28 metals, its plasma frequencies missed the measured ones by 13% in the median and were mostly too high, most of all in the magnets Fe and FeSn, at 1.7 and 2.6 times the measured."}, "notes": ["BoltzTraP2 interpolated the bands from 872 irreducible k-points. The sums over the Fermi surface are at 300 K, without spin–orbit coupling. The plasma frequency is Drude's, unscreened. All electrons are taken to have one mean free path λ, which isn't calculated. Correlations that make electrons heavier are left out.", "These are the figures of the magnetic order that is given, and can change much with that order.", "The remaining notes are on the crystal's structure and ground state.", "r²SCAN puts the magnetic metals Cr, Fe and Co too low in energy beside many of their compounds, so one that has been made can seem unstable, most of all where that element is among its competing phases.", "r²SCAN can give a metal moments that are too large, or that the real one lacks, and can choose the wrong order."], "values": {"plasma_frequency_eV": 3.21, "rms_fermi_velocity_1e5_m_per_s": 3.58, "resistivity_times_mean_free_path_1e-16_ohm_m2": 18.4, "lowest_plasma_frequency_eV": 2.3, "highest_plasma_frequency_eV": 4.25, "resistivity_times_mean_free_path_along_best_axis_1e-16_ohm_m2": 11.2, "resistivity_times_mean_free_path_along_worst_axis_1e-16_ohm_m2": 30.0, "spin_polarisation_of_current_percent": 25}, "structure": {"cell": {"a": 6.688, "b": 3.001, "c": 8.304, "beta": 94.98}, "sites": [["Ti", "2m", 0.276, 0, 0.5609], ["Ti", "2m", 0.3208, 0, 0.1429], ["Fe", "2n", 0.4261, 0.5, 0.3614], ["Ga", "1b", 0, 0.5, 0], ["Ga", "2n", 0.0455, 0.5, 0.3244], ["Ga", "2n", 0.3343, 0.5, 0.855]], "relaxed_in": "r²SCAN", "starting_structure": "a calculated one from the Alexandria database"}, "ground_state": {"method": "r²SCAN", "program": "dft", "energy_above_hull_meV_per_atom": 84, "magnetic_order": "ferromagnetic"}, "notes_on_the_results": {"notes": ["The plasma frequency is 4.25 eV along b, 2.75 at 3° from c and 2.30 at 3° from the normal to the bc plane, with a root mean square of 3.21.", "The resistivity times λ is 11.2 × 10⁻¹⁶ Ω m² along b, 24.7 at 7° from c and 30.0 at 7° from the normal to the bc plane, with a harmonic mean of 18.4.", "The mean plasma frequency is 2.53 eV for the majority spin and 1.97 eV for the minority spin, which add in squares. In these sums the two spins have 0.28 and 0.18 states per eV and atom, with root-mean-square velocities of 3.64 and 3.49 × 10⁵ m/s. With one relaxation time, the current's spin polarisation is 25%, in favour of the majority spin."]}, "run_times": {"this_property": ["r²SCAN single point with band energies, 6 runs (11 atoms, 576 k-points, spin-polarised): from 38 s (bands at 126 k-points) to 57 s (bands at 436 k-points) on 16 vCPUs (AMD EPYC), summing to 5.0 min.", "BoltzTraP2, band interpolation and Boltzmann transport, 3 runs (11 atoms): from 4 s (13 bands, 126 irreducible k-points) to 9 s (15 bands, 872 irreducible k-points) on 4 vCPUs (AMD EPYC), summing to 17 s.", "Together these used 82 vCPU-minutes."]}}